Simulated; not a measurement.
{"formula": "MgCrSi4O10", "space_group": "P4/ncc", "property": "orbital make-up of the electronic states", "method": {"name": "r²SCAN+U (U = 1 eV on Cr), with Löwdin's projections of the states", "program": "our DFT code", "known_error": "In our tests on eleven compounds of Cr to Ni, VASP's U, which acts on other orbitals than our DFT code's, gave the d states 1 to 9 points more of the valence edge, in one made the lowest empty state another band's, and moved the d states' centre up by up to 0.4 eV and the anion's p down by up to 0.6 in the five where those were compared, while another choice of orbitals often changes a share by 10 to 60% of itself."}, "notes": ["Our DFT code projects the states on free atoms' orbitals, made orthogonal by Löwdin's method, and our own script averages over energy, so counts and shares are approximate.", "A shell's centre is the mean energy of the middle 80% of its filled states, over all its element's atoms, and its marks are the means around their 10% and 90% points. Its count includes its share of the bonds, so a formally empty shell has one too.", "What a shell has below the lowest energy that is counted, as in the 2s bands of N, O and F, is left out, so its count can be short.", "Energies are from the valence-band top, and states are counted down to −12 eV. A shell may have gaps between its marks, so its centre is a mean and needn't be a level. Weight in a distant band can pull a mark far out, and the centre too.", "The U lowers the filled states of the shell that it acts on and raises the empty ones, so these figures depend on its size.", "The shares of the highest filled and the lowest empty state are means over any states that are degenerate with them. Those within 0.3 eV can differ, since a flatter band nearby can outweigh that state.", "The remaining notes are on the crystal's structure and ground state.", "In our tests on oxides, the gap in r²SCAN with a U missed measured ones by 0.5 eV on average, and was about as often too wide as too narrow.", "r²SCAN+U can choose the wrong magnetic order, or give one to a crystal that really has none."], "caution": "Some of these results are doubtful; see the notes after them.", "structure": {"origin_choice": 2, "cell": {"a": 7.235, "c": 14.729}, "sites": [["Mg", "4b", 0.75, 0.25, 0], ["Cr", "4c", 0.25, 0.25, 0.0693], ["Si", "16g", 0.0103, 0.5888, 0.1443], ["O", "8f", 0.5579, 0.4421, 0.25], ["O", "16g", 0.0002, 0.1909, 0.8757], ["O", "16g", 0.0178, 0.6648, 0.4253]], "relaxed_in": "r²SCAN+U (U = 1 eV on Cr)", "starting_structure": "a calculated one from the Materials Project"}, "values": {"filled_shells": {"Cr 3d": {"electrons_per_atom": 4.4, "centre_eV": -0.65, "lower_mark_eV": -4.4, "upper_mark_eV": 0.0}, "Si 3p": {"electrons_per_atom": 0.9, "centre_eV": -6.5, "lower_mark_eV": -9.1, "upper_mark_eV": -3.6}, "O 2p": {"electrons_per_atom": 5.2, "centre_eV": -4.5, "lower_mark_eV": -8.5, "upper_mark_eV": -2.3}}, "shares_within_0.3_eV_of_the_valence_band_top_percent": {"Cr 3d": 81, "O 2p": 14, "Si 3p": 1, "the rest": 4}, "shares_within_0.3_eV_of_the_conduction_band_bottom_percent": {"Cr 3d": 27, "Si 3p": 5, "O 2p": 4, "the rest": 63}, "shares_of_the_highest_filled_state_percent": {"Cr 3d": 83, "O 2p": 15, "Si 3p": 1, "the rest": 2}, "shares_of_the_lowest_empty_state_percent": {"Cr 3d": 16, "Si 3p": 4, "O 2p": 1, "the rest": 78}}, "ground_state": {"method": "r²SCAN+U", "program": "our DFT code", "energy_above_hull_meV_per_atom": 55, "magnetic_order": "antiferromagnetic", "kind_of_order_is_decided_in_this_method": false}, "notes_on_the_results": {"notes": ["The rest of the states lies in shells that aren't named, such as most elements' outer s, or in no orbital, as between the atoms. At the conduction-band bottom it is so large that the named shells are a poor description. Most metals' empty p shells aren't projected on, so their neighbours' counts and shares take in part of that weight.", "The remaining notes are on the crystal's structure and ground state.", "The lowest calculated mixture of competing phases rests on the fitted energy of Cr, with which that metal's compounds are usually off by 0.1 eV for each of its atoms, and seldom by over 0.3. Alloys and other metal-rich compounds of Cr are left out in r²SCAN+U, and one of them might lower the mixture.", "The magnetic order is undecided, since the lowest states are too close to rank with confidence.", "The gap depends on the order: in r²SCAN+U and on the same k-points, another state, with a net moment of 2.0 μB per formula unit, has a gap that is 0.12 eV narrower.", "The electrons with a U may settle in several states, and this is the lowest that a search found in this cell."]}, "run_times": {"this_property": ["Our DFT code, r²SCAN+U single point with density of states (64 atoms, 48 k-points, 256-point k-mesh for the density of states, spin-polarised): 5.5 min on 16 vCPUs (AMD EPYC)."]}}